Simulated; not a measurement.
{"formula": "KPt2S3", "space_group": "R-3m", "property": "point defect", "of": {"defect": "interstitial H"}, "method": {"name": "r²SCAN supercell at one k-point, searched from several starting structures in PBEsol, corrected for its size, and set against HSE06's band edges", "program": "VASP 6.6.1, with our DFT code for the band edges and the permittivity, and pydefect 0.10.1 for the correction", "known_error": "Hydrogen's levels were 0.07 eV from measured ones on average in eight semiconductors; formation energies were 0.5 eV off for Schottky and Frenkel pairs, nearly all in halides, and a like calculation of neutral oxygen vacancies was 0.8 eV off."}, "notes": ["Charges from +1 to −1 were calculated, in a supercell of 48 atoms whose images lie 10.4 Å apart. There, at one mean-value k-point, away from Γ, VASP relaxed twelve defect structures with PBEsol, and then, with r²SCAN, the best at each charge that the defect held. A relaxation stops, often at its first step in the second functional, once it is predicted to gain under 4 meV more in the first or 8 meV in the second, and that gain is counted. One that runs out of steps may have up to 50 meV left. The size correction (after Kumagai and Oba) uses a static permittivity of 5.4 to 13.2 by axis.", "H₂ is taken as no richer than at 1000 K and 1 bar, and all else is at 0 K. Steam and hydrogen's other gaseous compounds are counted only as solids at 0 K, so in a crystal that hydrogen reduces easily the true formation energy is higher.", "Only its likeliest places were calculated, so a lower one may have been missed. Only the nearest neighbours are listed, so longer bonds may be left out.", "The remaining notes are on the crystal's structure and ground state.", "The gap in r²SCAN is typically 20 to 30% too narrow, by our tests."], "caution": "Some of these results are doubtful; see the notes after them.", "values": {"host_band_gap_eV": 2.12, "stable_charges": [1, 0, -1], "transition_levels": [{"charges": "+1/0", "above_valence_band_eV": 1.02, "below_conduction_band_eV": 1.1}, {"charges": "0/-1", "above_valence_band_eV": 1.6, "below_conduction_band_eV": 0.51}], "formation_energy_with_fermi_level_at_valence_band_top_eV": {"+1": 0.37, "0": 1.39, "-1": 3.0}, "formation_energy_with_fermi_level_in_mid_gap_eV": 1.39, "growth_for_these_energies": {"favours_the_defect": "most", "chemical_potentials_from_elements_at_0_K_eV": {"H": -0.71}, "in_equilibrium_with": ["H₂ gas at 1000 K and 1 bar"]}, "unpaired_electrons": {"+1": 0, "0": 1, "-1": 0}, "capture_of_a_carrier": {"charge_before": 1, "captures": "electron", "zero_phonon_line_eV": 1.1, "relaxation_energy_eV": 1.09, "mean_phonon_energy_meV": null, "huang_rhys_factor": null, "classical_barrier_to_nonradiative_capture_eV": null, "emission_peak_if_radiative_eV": null, "emission_width_at_300_K_eV": null}}, "structure": {"cell": {"a": 7.087, "c": 19.208}, "sites": [["K", "6c", 0, 0, 0.194], ["Pt", "3a", 0, 0, 0], ["Pt", "9e", 0.5, 0, 0], ["S", "18h", 0.1704, 0.8296, 0.0613]], "relaxed_in": "r²SCAN", "starting_structure": "a measured one from the Crystallography Open Database"}, "ground_state": {"method": "r²SCAN", "program": "our DFT code", "energy_above_hull_meV_per_atom": 0, "magnetic_order": "none"}, "notes_on_the_results": {"notes": ["Aligned by the mean electrostatic potential, HSE06's valence-band top lies 0.47 eV below r²SCAN's, and its conduction-band bottom 0.25 eV above r²SCAN's, whose gap is 1.40 eV with the supercell's settings. These values leave out spin–orbit coupling, which narrows the ground state's gap by 0.10 eV. Unless it is said below, a deep level stays put while those edges move, so its depth changes by that edge's shift.", "At a charge of +1, it has 2 Pt at 1.77 Å. At a charge of 0, with one unpaired electron and 76% of the atoms' spin on one Pt and one S, it has 1 S at 1.37 Å. At a charge of −1, it has 1 S at 1.37 Å.", "At a charge of +1 the defect can capture an electron from the conduction-band bottom, which frees 1.10 eV. The atoms then rearrange, by 9.6 amu^½ Å in mass-weighted distance, and give 1.09 eV to phonons, so the emission peaks at 0.01 eV. Of that relaxation, 0.05 eV is the correction for the cell's size, mostly for the ions' polarisation beyond it. The motion and its forces are only those within the cell. An atom moves by 1.5 Å or more, so that distance is too long if a like site lies nearer. By the forces that set off that motion, the phonons' mean energy is 10 meV, and so the Huang–Rhys factor is 105. That makes the band 0.25 eV wide at half its height in the cold, and 0.56 eV at 300 K. The two states' parabolas cross 0.00 eV up, which is the classical barrier to capture without light. Any error in HSE06's gap passes into these energies. One pair of parabolas doesn't describe so long a move, so the phonons' energy, the Huang–Rhys factor and the barrier can't be trusted. By these energies so much of what the capture frees goes to phonons that it would hardly give light, so its peak and width are only for information. In our tests in GaN, this method's emission peaks were 0.15 to 0.9 eV too low."]}, "run_times": {"this_property": ["Our DFT code, r²SCAN single point (12 atoms, 50 k-points): 4 s on 4 vCPUs (Intel Xeon 6975P-C).", "Our DFT code, HSE06 single point (12 atoms, 4×4×4 k-mesh): 22 s on 16 vCPUs (AMD EPYC).", "Our DFT code, r²SCAN single point with band energies (12 atoms, 4×4×4 k-mesh, bands at 4 k-points): 9 s on 4 vCPUs (Intel Xeon).", "Our DFT code, r²SCAN DFPT Γ-point phonons, permittivity and Born charges with their ground state (12 atoms, 108 k-points, further k-points of its own for the field's response): 56 s on 16 vCPUs (AMD EPYC).", "pydefect, finite-size charge corrections, 13 runs: 1 to 3 s each on 4 vCPUs (AMD EPYC), summing to 27 s.", "Its runs, timed or not, include those on the perfect crystal, and any on an element, but not those behind its hull of competing phases."]}}